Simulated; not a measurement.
{"material": "amorphous SiO₂/largely crystalline HfO₂ with an oxide layer of 75% Ce and 25% Gd", "family": "dipole layers between amorphous silica and largely crystalline hafnia", "design": {"dopant": "Ce", "codopant": "Gd", "share": 25}, "added_cations_1e14_per_cm2": {"Ce": 5.44, "Gd": 1.81}, "method": "Learned potentials made this structure. NEP89 quenched the two films, and PET-MAD relaxed them, and then, with every mass set to 25 u, melted the middle of the stack at 5000 K, held it at 3200 K for 4.5 ps, cooled it to 1400 K in 9 ps and then to 100 K, and relaxed it. r²SCAN in VASP at 420 eV (PAW, Γ point, dipole correction) then relaxed it for up to 12 steps, towards 0.12 eV/Å. Atoms tagged 0 stayed where the potentials put them, and those tagged 2 moved as one body. A threshold shift is the vacuum step of a blank, which is the same stack with a layer of HfO₂, less this stack's. The learned potential is poor for open 4f shells, so it melted Y in place of Gd, and only the DFT relaxation tells the two apart. There Gd is trivalent, with its 4f electrons held in the core, so their levels are left out of the gap. Our DFT code has no PAW file of Eu, Gd or Yb with 4f in the core, so VASP calculated these cells. The undoped ones are our DFT code's.", "check_against_measurements": "This method missed its check: for six elements, differences between mean shifts were 0.32 V off, where 0.25 was allowed and predicting no change gives 0.44. That supports a large change's direction, and not its size. The other quantities are unchecked. No measured shift was compared for Ce. Measured with Gd alone, in other stacks: about −0.35 V from a cap of unknown dose, though +0.11 V without the gate's silicon overlayer (Caraveo-Frescas et al., Applied Physics Letters, 2012).", "limits": "There is no silicon channel, gate metal or fixed charge, and the layer was put at the interface by hand. The potentials have no explicit long-range electrostatics. PET-MAD's energies favour large dipoles more than r²SCAN's do, so it probably exaggerates differences between layers. The slab's free faces can set its gap. The melt's height is fixed by an assumed volume for each oxide, which the added thickness mostly repeats.", "note": "This is one small glass. Its step scatters from glass to glass by 0.6 to 1.2 V, depending on the layer, so only the mean of many is a prediction. A state's shares are of its weight inside VASP's PAW spheres, and another division would give other shares.", "zero_of_the_shifts": "The blank only adds HfO₂ to HfO₂, which should shift nothing, yet its vacuum step lies 0.26 ± 0.05 V from that of the stack with no layer, for an unknown cause. So the zero of these shifts is unsure by about that much, and those from the blank were mostly more negative than the measured ones.", "threshold_shift_of_all_cells_V": {"mean": -0.508, "standard_error": 0.065, "cells": 121, "mean_from_the_stack_with_no_layer": -0.233}, "r2SCAN": {"vacuum_step_hafnia_less_silica_eV": -0.617, "slab_gap_eV": 0.953, "highest_filled_state_shares": {"Si": 0.0, "O": 0.91, "Hf": 0.08, "Ce": 0.01, "Gd": 0.0}, "lowest_empty_state_shares": {"Si": 0.0, "O": 0.02, "Hf": 0.0, "Ce": 0.98, "Gd": 0.0}, "threshold_shift_V": -1.167, "largest_force_left_eV_per_angstrom": 0.173, "dopants": {"Ce": {"effective_coordination_number": 5.03, "oxygen_bond_angstrom": 2.228, "share_of_its_oxygens_on_Si": 0.25, "share_of_its_oxygens_on_Hf": 0.68}, "Gd": {"effective_coordination_number": 4.2, "oxygen_bond_angstrom": 2.249, "share_of_its_oxygens_on_Si": 0.89, "share_of_its_oxygens_on_Hf": 0.11}}, "Si_O_Si_bridges": 40, "oxygens_on_one_Si": 16, "O_O_bonds": 0}, "structure_from_the_learned_potentials": {"cell_angstrom": [10.5, 10.5, 29.0], "elements": "Si Si Si O O Si O Si O O O O O Si O Si O Si O O O Si O O Si O O O O O Si Si Si O Si Si O Si O O O O Si O Si O O O O O Si Si O O O Si Si O O O Si O O Si O O O O O O O O O O Hf O Hf Hf Hf O O Hf O O O O O O Hf Hf O Hf Hf O O Hf Hf O O Hf Hf Hf O O O Hf O Hf O Hf Hf O O O O O Hf O O Hf O O O O O O O O O O Hf O O O O O Hf O O Hf O O O Hf O O O Ce O O Gd Gd Ce O O O O O O O Ce Ce Ce O O Ce O", "tags": "01111111100001010101110111110010001100111110011111000000000100001001011121112222112112211221212212122121211122121112112211112121121122212122222111111111111111111111111", "positions_angstrom": [[6.223, 4.49, 6.395], [6.197, 4.113, 9.534], [8.265, 1.196, 11.781], [4.981, 9.595, 15.341], [9.283, 5.368, 11.639], [8.847, 3.984, 10.887], [9.868, 3.186, 9.927], [9.356, 0.138, 15.808], [5.585, 7.926, 13.126], [4.187, 0.811, 5.744], [7.568, 8.087, 5.846], [6.368, 3.982, 7.922], [7.666, 4.291, 5.647], [3.398, 0.885, 11.514], [9.73, 7.758, 7.327], [0.261, 0.841, 13.386], [4.166, 2.169, 7.938], [4.338, 6.936, 13.498], [9.373, 4.705, 7.581], [0.951, 0.787, 20.197], [2.072, 0.149, 11.016], [4.209, 6.215, 10.597], [4.89, 8.663, 6.199], [3.236, 2.494, 11.831], [7.935, 6.329, 12.075], [5.105, 5.314, 9.652], [7.146, 6.908, 10.752], [9.387, 9.244, 14.97], [3.679, 10.112, 8.038], [10.27, 10.38, 7.054], [7.334, 10.407, 9.286], [9.988, 9.17, 8.068], [6.169, 7.696, 6.655], [6.127, 0.39, 8.22], [6.269, 7.94, 9.898], [2.057, 3.325, 12.59], [9.416, 6.224, 5.297], [9.2, 7.764, 5.792], [7.705, 4.526, 9.92], [1.501, 4.556, 11.697], [4.659, 7.771, 10.267], [0.647, 5.209, 9.286], [1.258, 5.787, 10.678], [8.571, 9.499, 8.745], [10.389, 3.931, 8.594], [6.609, 9.435, 10.362], [7.992, 1.078, 10.181], [5.812, 3.071, 10.703], [2.705, 6.295, 10.029], [7.408, 2.612, 18.222], [9.216, 4.729, 5.951], [3.746, 9.859, 6.418], [6.428, 7.874, 8.278], [5.076, 3.48, 5.789], [2.205, 9.547, 5.877], [0.645, 10.102, 5.721], [0.906, 2.618, 6.052], [0.977, 9.071, 8.688], [0.717, 1.18, 5.249], [2.59, 3.899, 17.022], [3.995, 2.358, 6.318], [5.842, 6.102, 6.356], [2.51, 2.918, 5.926], [4.596, 0.791, 8.7], [4.452, 0.768, 10.269], [0.59, 2.769, 7.672], [10.373, 3.712, 5.375], [0.843, 7.209, 11.37], [10.183, 8.895, 5.026], [7.774, 4.968, 16.423], [2.639, 3.907, 13.963], [10.122, 0.14, 17.273], [9.653, 4.642, 22.152], [7.588, 2.996, 14.679], [6.33, 7.408, 19.77], [8.518, 7.602, 12.88], [0.904, 0.507, 22.445], [6.153, 8.416, 23.542], [2.649, 3.169, 23.544], [6.153, 9.89, 22.152], [4.749, 5.918, 14.691], [8.112, 4.66, 18.419], [6.152, 1.917, 21.959], [0.878, 6.072, 20.341], [4.313, 0.518, 20.391], [4.401, 1.872, 23.917], [0.902, 1.878, 23.917], [10.093, 3.644, 16.787], [1.475, 9.907, 17.956], [9.652, 3.171, 23.544], [2.654, 9.892, 22.158], [6.054, 6.095, 16.199], [6.149, 3.168, 23.544], [7.086, 5.196, 12.878], [0.902, 7.126, 23.918], [9.656, 8.42, 23.546], [3.431, 2.969, 15.497], [2.653, 1.92, 21.959], [0.673, 8.478, 19.273], [4.402, 0.506, 22.444], [4.4, 5.754, 22.437], [9.632, 7.268, 19.851], [6.156, 7.166, 21.955], [8.048, 8.384, 19.795], [7.898, 1.873, 23.915], [2.481, 7.36, 19.843], [2.485, 1.066, 18.064], [4.546, 9.28, 17.358], [7.903, 7.123, 23.911], [0.902, 5.759, 22.441], [5.965, 0.991, 19.378], [0.898, 4.32, 23.97], [4.915, 7.368, 17.257], [6.355, 5.758, 18.411], [7.089, 7.622, 15.529], [4.401, 4.314, 23.965], [6.573, 2.211, 16.302], [10.387, 5.941, 14.619], [9.658, 1.922, 21.96], [2.653, 8.418, 23.544], [1.163, 10.003, 13.579], [3.128, 8.992, 18.888], [2.996, 7.854, 13.707], [4.379, 6.367, 20.237], [7.901, 4.315, 23.966], [9.649, 3.62, 19.429], [9.655, 9.892, 22.157], [7.796, 0.68, 20.255], [5.19, 2.244, 14.699], [6.152, 4.639, 22.152], [2.825, 1.83, 19.841], [4.02, 0.147, 12.79], [4.404, 7.121, 23.911], [2.651, 7.169, 21.957], [9.663, 7.172, 21.958], [9.612, 0.443, 12.271], [7.901, 5.754, 22.439], [9.578, 6.094, 18.209], [2.649, 4.642, 22.155], [7.902, 0.504, 22.444], [4.404, 9.562, 23.969], [7.901, 9.564, 23.97], [0.905, 9.568, 23.974], [3.154, 9.914, 14.453], [10.057, 1.266, 14.809], [5.208, 3.89, 16.648], [4.746, 2.736, 19.368], [9.511, 1.58, 19.45], [2.682, 1.229, 15.171], [8.449, 2.855, 12.004], [2.248, 8.719, 10.211], [0.101, 7.85, 13.594], [9.393, 4.238, 14.916], [4.195, 5.915, 12.169], [0.837, 2.288, 12.888], [2.529, 9.265, 16.404], [5.787, 9.274, 19.032], [7.946, 5.843, 20.291], [5.457, 0.816, 17.432], [2.543, 6.18, 18.276], [6.142, 3.122, 12.94], [0.89, 4.688, 18.202], [6.956, 9.141, 14.201], [2.309, 3.723, 19.596], [7.014, 0.872, 12.726], [4.204, 4.633, 18.555], [7.781, 0.533, 15.955]]}, "structure_after_r2SCAN": {"cell_angstrom": [10.5, 10.5, 29.0], "elements": "Si Si Si O O Si O Si O O O O O Si O Si O Si O O O Si O O Si O O O O O Si Si Si O Si Si O Si O O O O Si O Si O O O O O Si Si O O O Si Si O O O Si O O Si O O O O O O O O O O Hf O Hf Hf Hf O O Hf O O O O O O Hf Hf O Hf Hf O O Hf Hf O O Hf Hf Hf O O O Hf O Hf O Hf Hf O O O O O Hf O O Hf O O O O O O O O O O Hf O O O O O Hf O O Hf O O O Hf O O O Ce O O Gd Gd Ce O O O O O O O Ce Ce Ce O O Ce O", "tags": "01111111100001010101110111110010001100111110011111000000000100001001011121112222112112211221212212122121211122121112112211112121121122212122222111111111111111111111111", "positions_angstrom": [[6.223, 4.49, 6.395], [6.144, 4.13, 9.514], [8.171, 1.282, 11.733], [4.74, 9.724, 15.332], [9.167, 5.415, 11.694], [8.782, 4.043, 10.888], [9.817, 3.241, 9.941], [9.09, 0.367, 15.707], [5.395, 8.129, 13.068], [4.187, 0.811, 5.744], [7.568, 8.087, 5.846], [6.368, 3.982, 7.922], [7.666, 4.291, 5.647], [3.276, 1.017, 11.43], [9.73, 7.758, 7.327], [0.136, 0.981, 13.34], [4.166, 2.169, 7.938], [4.137, 7.147, 13.418], [9.373, 4.705, 7.581], [0.56, 1.012, 19.935], [1.939, 0.306, 10.95], [4.154, 6.263, 10.576], [4.89, 8.663, 6.199], [3.133, 2.647, 11.617], [7.814, 6.386, 12.097], [5.017, 5.292, 9.667], [7.034, 6.914, 10.764], [9.115, 9.451, 14.894], [3.679, 10.112, 8.038], [10.27, 10.38, 7.054], [7.338, 10.418, 9.268], [9.988, 9.17, 8.068], [6.169, 7.696, 6.655], [6.127, 0.39, 8.22], [6.225, 7.977, 9.885], [1.997, 3.422, 12.499], [9.416, 6.224, 5.297], [9.2, 7.764, 5.792], [7.629, 4.579, 9.937], [1.367, 4.677, 11.711], [4.616, 7.804, 10.21], [0.634, 5.222, 9.26], [1.18, 5.873, 10.644], [8.571, 9.499, 8.745], [10.389, 3.931, 8.594], [6.609, 9.458, 10.356], [7.942, 1.135, 10.133], [5.771, 3.042, 10.644], [2.645, 6.351, 10.047], [7.06, 2.84, 18.191], [9.216, 4.729, 5.951], [3.746, 9.859, 6.418], [6.428, 7.874, 8.278], [5.076, 3.48, 5.789], [2.205, 9.547, 5.877], [0.645, 10.102, 5.721], [0.906, 2.618, 6.052], [0.977, 9.071, 8.688], [0.717, 1.18, 5.249], [2.169, 4.121, 16.743], [3.995, 2.358, 6.318], [5.842, 6.102, 6.356], [2.51, 2.918, 5.926], [4.596, 0.791, 8.7], [4.39, 0.756, 10.262], [0.59, 2.769, 7.672], [10.373, 3.712, 5.375], [0.702, 7.285, 11.301], [10.183, 8.895, 5.026], [7.29, 5.062, 16.299], [2.732, 3.971, 13.812], [9.844, 0.398, 17.165], [9.202, 4.904, 21.929], [7.331, 3.085, 14.57], [5.863, 7.704, 19.44], [8.387, 7.671, 12.878], [0.453, 0.769, 22.222], [5.702, 8.678, 23.319], [2.198, 3.431, 23.321], [5.702, 10.151, 21.93], [4.392, 6.307, 14.774], [7.745, 4.875, 18.326], [5.701, 2.179, 21.736], [0.444, 6.301, 20.105], [3.849, 0.811, 20.212], [3.95, 2.134, 23.694], [0.452, 2.139, 23.694], [9.546, 3.814, 16.668], [1.16, 10.116, 17.826], [9.201, 3.433, 23.321], [2.203, 10.154, 21.935], [5.755, 6.405, 16.2], [5.698, 3.43, 23.321], [6.986, 5.283, 12.965], [0.452, 7.387, 23.695], [9.205, 8.682, 23.323], [3.204, 3.052, 15.466], [2.202, 2.182, 21.736], [0.267, 8.677, 19.038], [3.951, 0.767, 22.221], [3.949, 6.016, 22.214], [9.205, 7.496, 19.622], [5.705, 7.428, 21.732], [7.617, 8.521, 19.226], [7.447, 2.135, 23.692], [2.048, 7.555, 19.644], [2.272, 1.23, 17.881], [4.217, 9.685, 17.344], [7.452, 7.384, 23.688], [0.451, 6.021, 22.218], [5.574, 1.298, 19.348], [0.448, 4.581, 23.748], [4.935, 7.819, 17.455], [5.917, 5.836, 18.282], [6.917, 7.746, 15.456], [3.95, 4.576, 23.742], [6.315, 2.46, 16.257], [10.257, 6.116, 14.743], [9.208, 2.184, 21.737], [2.202, 8.68, 23.321], [0.992, 10.116, 13.55], [2.759, 9.196, 18.778], [2.774, 8.061, 13.455], [3.921, 6.57, 20.034], [7.45, 4.577, 23.743], [9.308, 3.874, 19.278], [9.204, 10.154, 21.934], [7.418, 0.901, 20.091], [4.984, 2.288, 14.635], [5.701, 4.901, 21.929], [2.391, 2.096, 19.653], [3.862, 0.376, 12.774], [3.953, 7.382, 23.688], [2.2, 7.431, 21.734], [9.212, 7.433, 21.735], [9.521, 0.546, 12.208], [7.45, 6.016, 22.216], [9.146, 6.308, 17.983], [2.198, 4.904, 21.932], [7.451, 0.766, 22.221], [3.954, 9.824, 23.746], [7.45, 9.826, 23.747], [0.454, 9.83, 23.751], [2.953, 10.057, 14.382], [9.846, 1.443, 14.701], [4.833, 3.977, 16.531], [4.316, 3.015, 19.264], [9.11, 1.846, 19.256], [2.428, 1.345, 15.055], [8.332, 2.926, 11.992], [2.219, 8.806, 10.287], [-0.031, 7.971, 13.569], [8.939, 4.565, 14.766], [4.138, 6.03, 12.166], [0.8, 2.379, 12.83], [2.238, 9.441, 16.287], [5.37, 9.698, 19.049], [7.555, 6.082, 20.088], [5.139, 1.116, 17.342], [2.171, 6.44, 18.02], [5.911, 3.093, 12.887], [0.484, 4.976, 17.848], [6.769, 9.331, 14.169], [1.839, 3.954, 19.295], [6.908, 0.924, 12.662], [3.769, 4.853, 18.405], [7.517, 0.755, 15.888]]}, "run_times": ["melt and quench of 2 cells with the learned potential PET-MAD, 64 runs (167 atoms): 2,707 to 6,148 s each on 4 vCPUs (AMD EPYC, Intel Xeon).", "r²SCAN relaxation in VASP, 127 runs (167 atoms): 1,610 to 22,745 s each on 16 vCPUs (AMD EPYC, Intel Xeon).", "HSE06 single point in VASP, 4 runs (167 atoms): 1,684 to 2,945 s each on 16 vCPUs (AMD EPYC, Intel Xeon).", "r²SCAN relaxation in VASP, with no result as it passed its time limit: 24,004 s on 16 vCPUs (Intel Xeon)."]}